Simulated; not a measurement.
{"formula": "ScMnGa", "space_group": "P6_3/mmc", "property": "relaxed structure and formation energy", "method": {"name": "r²SCAN", "program": "dft", "known_error": "On magnetic metals in our tests, it missed measured formation enthalpies by 0.08 eV per atom and volumes by 2% on average. Its competing phases and elements may have used any of our builds. Put on one zero, their energies agreed within 0.13 meV per atom in nine of ten, but about one magnetic run in fifty ended in another state."}, "notes": ["A learned potential took the relaxation's first steps, and DFT finished it. No distortion of lower symmetry was looked for, except any that an order of spins or orbitals brings, so the crystal may be unstable against one.", "The hull is built from a list of measured and predicted phases of these elements, in the same method. Most of those were relaxed by a learned potential and then loosely by DFT, which in a few left the potential's cell as it was.", "In our tests the cohesive energies of 22 transition metals missed by 0.4 eV per atom on average, and a compound carries its elements' errors in proportion.", "The states at the Fermi level are averaged over about 0.1 eV.", "The formation energy is relative to hcp Sc (ferromagnetic in r²SCAN, unlike the real metal; the moments lower that metal by about 40 meV per Sc atom), antiferromagnetic δ-Mn (lower in r²SCAN than its usual form) and α-Ga.", "A non-collinear magnetic order, of which none was calculated, may be lower.", "r²SCAN can give a metal moments that are too large, or that the real one lacks, and can choose the wrong order.", "r²SCAN's large moments on Mn made several metals' volumes over 5% too large in our tests."], "caution": "Some of these results are doubtful; see the notes after them.", "structure": {"cell": {"a": 4.473, "c": 6.107}, "sites": [["Sc", "2a", 0, 0, 0], ["Mn", "2c", "1/3", "2/3", 0.25], ["Ga", "2d", "1/3", "2/3", 0.75]], "relaxed_in": "r²SCAN", "before_relaxation": {"source": "a calculated one from the Alexandria database", "space_group": "P6_3/mmc", "cell": {"a": 4.45, "c": 5.96}, "sites": [["Sc", "2a", 0, 0, 0], ["Mn", "2c", "1/3", "2/3", 0.25], ["Ga", "2d", "1/3", "2/3", 0.75]]}}, "values": {"formation_energy_eV_per_atom": -0.455, "energy_above_hull_meV_per_atom": 39, "cohesive_energy_eV_per_atom": 3.82, "band_gap_eV": 0.0, "states_at_fermi_level_per_eV_per_atom": 0.65, "unenhanced_sommerfeld_coefficient_mJ_per_K2_per_mol_of_atoms": 1.53, "density_g_per_cm3": 5.32, "volume_Å3_per_atom": 17.64, "magnetic_order": "antiferromagnetic", "kind_of_order_is_decided_in_this_method": true, "net_moment_μB_per_formula_unit": 0.0, "dimensions_of_bonding": 3, "is_polar": false, "nearest_neighbours_Å": {"Mn–Ga": 2.58, "Sc–Mn": 3.0}, "neighbours": {"Sc": "6 Mn at 3.00 Å, 6 Ga at 3.00 Å and 2 Sc at 3.05 Å", "Mn": "5 Ga (3 at 2.58 and 2 at 3.05 Å) and 6 Sc at 3.00 Å", "Ga": "5 Mn (3 at 2.58 and 2 at 3.05 Å) and 6 Sc at 3.00 Å"}, "shortest_distances_of_other_pairs_Å": {"Mn–Mn": 4.0, "Ga–Ga": 4.0}, "lowest_mixture_of_other_formulas": [{"formula": "ScGa", "space_group": "Cmcm", "share_of_atoms": 0.667, "formation_energy_eV_per_atom": -0.683, "structure_is_from": "the Materials Project"}, {"formula": "Mn", "share_of_atoms": 0.333}], "energy_above_that_mixture_meV_per_atom": 0}, "notes_on_the_results": {"notes": ["The crystal lies 39 meV per atom above another structure of this formula, one from our own calculations in space group P-62m. That structure has a formation energy of −0.494 eV per atom and 17.8 Å³ per atom, and is listed with 9 atoms in its primitive cell. On its own mesh of k-points, that structure's gap is zero in r²SCAN.", "In its magnetic order, a distortion strains the crystal by up to 0.4% and shifts atoms by up to 0.05 Å, which is averaged out in the structure that is given."]}, "run_times": {"relaxation_and_ground_state": ["The learned potential PET-OMat, first guess at the structure, which DFT may not use (6 atoms): 6 s on 4 vCPUs (AMD EPYC).", "r²SCAN single point, 8 runs (spin-polarised): from 8 s (6 atoms, 100 k-points) to 37 s (12 atoms, 192 k-points, light settings) on 4 vCPUs (Intel Xeon), summing to 2.5 min.", "r²SCAN single point, 5 runs (spin-polarised): from 17 s (12 atoms, 192 k-points, light settings) to 66 s (24 atoms, 288 k-points) on 16 vCPUs (Intel Xeon), summing to 2.7 min.", "r²SCAN relaxation, 6 runs (spin-polarised): from 10 s (6 atoms, 968 k-points, 4 steps) to 56 s (24 atoms, 96 k-points, 5 steps) on 16 vCPUs (Intel Xeon), summing to 2.1 min.", "r²SCAN single point with band energies (24 atoms, 288 k-points, bands at 116 k-points, spin-polarised): 3.8 min on 16 vCPUs (Intel Xeon).", "Together these used 2.5 vCPU-hours."]}}